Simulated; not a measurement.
{"formula": "HoVO4", "space_group": "I4_1/amd", "property": "the elastic constants, and the bulk, shear and Young's moduli, in HSE06+D3", "method": {"name": "small strains in HSE06, starting from the crystal as relaxed in HSE06+D3", "program": "dft", "run_in": "HSE06+D3", "as_run": ["The DFT code strained the relaxed crystal in HSE06+D3. Its stresses are corrected for a coarse k-mesh by runs of r²SCAN+rVV10."], "in_general": "The crystal is relaxed in HSE06, with D3 dispersion if its ground state is in HSE06+D3 or has layers, chains or molecules, and strained slightly along each independent direction, in its magnetic order. Each cell's atoms are relaxed on a coarse k-mesh, and r²SCAN's change of stress on a fine one corrects for that, except in magnetic, correlated or nearly gapless insulators. The moduli are Hill's means at 0 K. The DFT code relaxes the crystal and each strained cell's atoms, and gives the stresses. Our own scripts combine them and fit the constants.", "caveats": ["Our PAW files hold the 4f electrons of Ho in the core, as those of a trivalent ion, so its 4f moments and levels are left out unless a method treats that shell by name."]}, "notes": ["The DFT code strained the relaxed crystal in HSE06+D3. Its stresses are corrected for a coarse k-mesh by runs of r²SCAN+rVV10."], "caution": "Some of these results are doubtful; see the notes after them.", "structure": {"origin_choice": 2, "cell": {"a": 7.037, "c": 6.205}, "sites": [["Ho", "4a", 0, 0.75, 0.125], ["V", "4b", 0, 0.25, 0.375], ["O", "16h", 0, 0.0655, 0.2009]], "relaxed_in": "HSE06+D3", "starting_structure": "a measured one from the Crystallography Open Database"}, "values": {"bulk_modulus_in_HSE06+D3_in_GPa": 153, "shear_modulus_in_HSE06+D3_in_GPa": 58, "Young's_modulus_in_HSE06+D3_in_GPa": 153}, "notes_on_the_results": {"notes": ["Elastic constants in GPa (atoms relaxed under strains of about 1%, x along a and y in the plane of a and b): C₁₁ = 282, C₁₂ = 54.4, C₁₃ = 94.3, C₃₃ = 348, C₄₄ = 52.3, C₆₆ = 18.9.", "A polycrystal, by Hill's mean: bulk modulus 153 GPa, shear modulus 57.6 GPa, Young's modulus 153 GPa, Poisson's ratio 0.33. The crystal is so anisotropic that the mean is only a rough guide, since Reuss's and Voigt's bounds put the shear modulus between 45.8 and 69.3 GPa.", "Held at HSE06+D3's lattice and not its own, and with its atoms relaxed, r²SCAN+rVV10 gives a bulk modulus of 163 GPa and a shear modulus of 57.0 GPa."]}, "run_times": {"this_calculation": ["r²SCAN+rVV10 relaxation in a fixed cell for the elastic constants (12 atoms, 5×5×5 k-mesh, 4 steps): 11 s on 4 vCPUs (AMD EPYC).", "r²SCAN+rVV10 relaxation in a fixed cell for the elastic constants, 4 runs (12 atoms, 5×5×5 k-mesh): from 7 s (4 steps) to 39 s (5 steps) on 16 vCPUs, summing to 64 s.", "HSE06+D3 relaxation in a fixed cell for the elastic constants, 4 runs (12 atoms, 3×3×3 k-mesh): from 26 s (3 steps) to 3.7 min (6 steps) on 16 vCPUs, summing to 6.1 min.", "r²SCAN+rVV10 single point for the elastic constants, 8 runs (12 atoms): from 9 s (3×3×3 k-mesh) to 16 s (5×5×5 k-mesh) on 4 vCPUs (AMD EPYC), summing to 96 s.", "Together these used 2.0 vCPU-hours."]}}